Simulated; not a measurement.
{"formula": "LaCrF6", "space_group": "R-3m", "property": "magnetocrystalline anisotropy and orbital moments", "method": {"name": "r²SCAN with spin–orbit coupling, in the projected form, by second variation", "program": "dft", "known_error": "On insulators with first-row d³ or high-spin d⁵ ions in our tests, it missed the measured anisotropy by up to 0.35 meV per magnetic atom. On eight of those in the DFT code, second variation missed by up to 0.13 meV, which was half of that crystal's measured value, and gave the wrong sign for one with a tiny anisotropy. r²SCAN has no unique form for spins that can tilt. On 60 random magnets with small cells, in the DFT code but with older PAW data and coarser k-meshes, the spin–orbit part in its multicollinear form, which we trust less, differed from the projected form's by a median of 21%, and had the other sign for 6. In the projected form, second variation came within 10% of self-consistent runs for 56 of the 58 of those that had both."}, "notes": ["These values belong to the calculated collinear order, which may well not be the real one, and another order would have others.", "The anisotropy is for 0 K, and includes the dipolar energy. We haven't tested the orbital moments against measurements.", "The remaining notes are on the crystal's structure and ground state.", "In our tests on five chlorides and bromides, the gap in r²SCAN with a U was up to 1.5 eV too narrow. We have tested no fluoride, whose gap may be several eV too narrow.", "r²SCAN+U can choose the wrong magnetic order, or give one to a crystal that really has none."], "caution": "Some of these results are doubtful; see the notes after them.", "structure": {"cell": {"a": 7.005, "c": 6.872}, "sites": [["La", "3a", 0, 0, 0], ["Cr", "3b", 0, 0, 0.5], ["F", "18h", 0.1211, 0.8789, 0.6745]], "relaxed_in": "r²SCAN+U (U = 1 eV on Cr)", "starting_structure": "a calculated one from the Alexandria database"}, "values": {"anisotropy_constant_MJ_per_m3": -0.09, "anisotropy_energy_meV_per_magnetic_atom": -0.055, "easy_plane_at_right_angles_to": "c", "direction_is_clear_of_the_known_error": false, "field_that_turns_it_out_of_the_plane_T": 0.63, "spin_magnetisation_T": 0.36, "orbital_moments_μB": {"spins along c": {"Cr": -0.023}, "spins along [110]": {"Cr": -0.025}}}, "ground_state": {"method": "r²SCAN+U", "program": "dft", "energy_above_hull_meV_per_atom": 53, "magnetic_order": "ferromagnetic", "kind_of_order_is_decided_in_this_method": false}, "notes_on_the_results": {"notes": ["Spin–orbit coupling is added to the collinear state by second variation. In r²SCAN the spin moments within atomic spheres are Cr 2.37 μB. This calculation leaves out the U, so its moments and gap differ from the ground state's. Without spin–orbit coupling, and on a rough k-mesh, the gap is about 3.6 eV.", "The spins come out lying in the plane at right angles to c. Along c they cost 0.055 meV per magnetic atom more, so K = −0.090 MJ/m³. In our tests on insulators semilocal functionals have missed by as much as this K, so which direction is easiest is in some doubt.", "In meV per magnetic atom, the energy along [110] less that along c is made of −0.055 from spin–orbit coupling in second variation and +0.000 from the dipolar fields between the atoms (without a sample's shape). Half the change in each element's spin–orbit energy is La +0.003, Cr −0.058, F +0.000. That splits what two elements cause together equally between them, and would add up to the first part if second order were exact.", "Orbital moments are means over a site's atoms, projected on orthogonalised (Löwdin) atomic orbitals, in second variation, and positive where parallel to the atom's spin.", "It counts as an easy plane, so no magnetic hardness is given.", "The dipolar part is summed over the spin density of the run without spin–orbit coupling. It leaves out each atom's field on itself, taking an atom to be all the points that lie nearest to it. With touching spheres as the atoms, it would be −0.007 meV per magnetic atom, in place of +0.000.", "In its projected form, r²SCAN sees the spin density only along the direction that is being tested, so a tilt of the spins away from that direction has no exchange field.", "The finest k-mesh has 1,000 points, with a smearing of 0.05 eV. The directions are compared by their free energies at that smearing. The PAW data and the cutoff, of 627 eV, are the defaults of the DFT code.", "The remaining notes are on the crystal's structure and ground state.", "The crystal's relaxation moved far from the starting structure.", "The crystal's relaxation began in space group C2/m with 8 atoms in the primitive cell, and ended within 0.03 Å of the higher symmetry of space group R-3m.", "The magnetic order is undecided, since the lowest states are too close to rank with confidence."]}, "run_times": {"this_property": ["r²SCAN single point (8 atoms, 5×5×5 k-mesh, spin-polarised): 13 s on 4 vCPUs (Intel Xeon).", "NumPy and SciPy, dipolar sum over the spin density: 4 s on 4 vCPUs (Intel Xeon).", "r²SCAN single point with force-theorem magnetic anisotropy, continued from the converged state (8 atoms, 5×5×5 k-mesh, 10×10×10 k-mesh for the non-self-consistent bands, spin-polarised): 1.8 min on 4 vCPUs (Intel Xeon).", "Together these used 8.5 vCPU-minutes."]}}